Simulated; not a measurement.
{"formula": "Sc8Zr", "space_group": "Fmm2", "property": "orbital make-up of the electronic states", "method": {"name": "r²SCAN, with Löwdin's projections of the states", "program": "our DFT code", "known_error": "In our tests on 61 crystals, our DFT code and VASP agreed within 0.05 eV on a centre and 1 point on a share nine times in ten, but another choice of orbitals often changes a share by 10 to 60% of itself, and typically moves a centre by 0.1 eV, or by 0.3 for an early metal's d and 0.7 for a metal's p."}, "notes": ["Our DFT code projects the states on free atoms' orbitals, made orthogonal by Löwdin's method, and our own script averages over energy, so counts and shares are approximate.", "A shell's centre is the mean energy of the middle 80% of its filled states, over all its element's atoms, and its marks are the means around their 10% and 90% points. Its count includes its share of the bonds, so a formally empty shell has one too.", "Energies are from the Fermi level, and states are counted down to −17 eV. A shell may have gaps between its marks, so its centre is a mean and needn't be a level. Weight in a distant band can pull a mark far out, and the centre too.", "Densities of states are of both spins, and are converged to about 5%, except beside narrow peaks and in dips. Those at the Fermi level are averaged over about 0.1 eV, so beside a steep edge they take in its tail.", "The rest of the states lies in shells that aren't named, such as most elements' outer s, or in no orbital, as between the atoms. Most metals' empty p shells aren't projected on, so their neighbours' counts and shares take in part of that weight.", "The d shell of Sc is wide enough to take in part of the neighbours' states, so its weight in the filled states and at the Fermi level can be too high.", "The remaining notes are on the crystal's structure and ground state.", "r²SCAN can give a metal moments that are too large, or that the real one lacks, and can choose the wrong order."], "caution": "The crystal's structure or ground state is in some doubt; see the notes after the results.", "values": {"filled_shells": {"Sc 3d": {"electrons_per_atom": 1.8, "centre_eV": -0.92, "lower_mark_eV": -2.1, "upper_mark_eV": -0.2}, "Zr 4d": {"electrons_per_atom": 3.4, "centre_eV": -1.01, "lower_mark_eV": -2.1, "upper_mark_eV": -0.3}}, "states_at_the_fermi_level_per_eV_per_atom": 0.94, "mean_states_per_eV_per_atom_in_ranges_from_the_fermi_level": {"−1.5 to 0 eV": 1.24, "−0.3 to 0 eV": 1.1, "0 to 0.3 eV": 0.99, "0 to 1.5 eV": 1.61}, "shares_at_the_fermi_level_percent": {"Sc 3d": 72, "Zr 4d": 10, "the rest": 18}, "states_at_the_fermi_level_per_eV_per_atom_of_its_element": {"Sc 3d": 0.76, "Zr 4d": 0.86}}, "structure": {"cell": {"a": 4.766, "b": 14.299, "c": 13.095}, "sites": [["Sc", "4a", 0, 0, 0], ["Sc", "4a", 0, 0, 0.3298], ["Sc", "8c", 0, 0.1632, 0.1623], ["Sc", "8c", 0, 0.1649, 0.8303], ["Sc", "8c", 0, 0.166, 0.5014], ["Zr", "4a", 0, 0, 0.663]], "relaxed_in": "r²SCAN", "starting_structure": "a calculated one from the Alexandria database"}, "ground_state": {"method": "r²SCAN", "program": "our DFT code", "energy_above_hull_meV_per_atom": 69, "magnetic_order": "ferromagnetic"}, "notes_on_the_results": {"notes": ["Within 1.5 eV of the Fermi level the density of states, per eV and atom and averaged over about 0.1 eV, is highest (2.04) at +1.10 eV. Within 1.5 eV of the Fermi level it is lowest (0.81) at the lower end of that range.", "The remaining notes are on the crystal's structure and ground state.", "The crystal's structure is within 0.1 Å of space group Fmmm.", "The crystal's relaxation began in space group I4/mmm with 9 atoms in the primitive cell, and didn't keep that symmetry.", "Another structure of this formula, one from our own calculations in space group Cm, lies 62 meV per atom below the crystal."]}, "run_times": {"this_property": ["Our DFT code, r²SCAN single point with density of states, 2 runs (9 atoms, 8×8×8 k-mesh, 15×15×15 k-mesh for the density of states, spin-polarised): 2.8 to 7.5 min each on 16 vCPUs (AMD EPYC)."]}}